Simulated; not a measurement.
{"material": "amorphous SiO₂/largely crystalline HfO₂ with an oxide layer of 75% Ta and 25% Li", "family": "dipole layers between amorphous silica and largely crystalline hafnia", "design": {"dopant": "Li", "codopant": "Ta", "share": 75}, "added_cations_1e14_per_cm2": {"Li": 1.81, "Ta": 5.44}, "method": "Learned potentials made this structure. NEP89 quenched the two films, and PET-MAD relaxed them, and then, with every mass set to 25 u, melted the middle of the stack at 5000 K, held it at 3200 K for 4.5 ps, cooled it to 1400 K in 9 ps and then to 100 K, and relaxed it. r²SCAN at 500 eV (PAW, Γ point, dipole correction) then relaxed it for up to 12 steps, towards 0.12 eV/Å. Atoms tagged 0 stayed where the potentials put them, and those tagged 2 moved as one body. The undoped stacks' and crystalline oxides' values were calculated beforehand in the DFT code, with the same PAW files. A threshold shift is the vacuum step of a blank, which is the same stack with a layer of HfO₂, less this stack's.", "check_against_measurements": "This method missed its check: for six elements, differences between mean shifts were 0.32 V off, where 0.25 was allowed and predicting no change gives 0.44. That supports a large change's direction, and not its size. The other quantities are unchecked. No measured shift was compared for Li.", "limits": "There is no silicon channel, gate metal or fixed charge, and the layer was put at the interface by hand. The potentials have no explicit long-range electrostatics. PET-MAD's energies favour large dipoles more than r²SCAN's do, so it probably exaggerates differences between layers. The slab's free faces can set its gap. The melt's height is fixed by an assumed volume for each oxide, which the added thickness mostly repeats.", "note": "This is one small glass. Its step scatters from glass to glass by 0.6 to 1.2 V, depending on the layer, so only the mean of many is a prediction. A state's shares are as the DFT code divides it among the atoms, and another division would give other shares.", "zero_of_the_shifts": "The blank only adds HfO₂ to HfO₂, which should shift nothing, yet its vacuum step lies 0.26 ± 0.05 V from that of the stack with no layer, for an unknown cause. So the zero of these shifts is unsure by about that much, and those from the blank were mostly more negative than the measured ones.", "threshold_shift_of_all_cells_V": {"mean": -0.517, "standard_error": 0.08, "cells": 126, "mean_from_the_stack_with_no_layer": -0.257}, "r2SCAN": {"vacuum_step_hafnia_less_silica_eV": -1.098, "slab_gap_eV": 3.812, "highest_filled_state_shares": {"Si": 0.0, "O": 0.94, "Hf": 0.05, "Ta": 0.01, "Li": 0.0}, "lowest_empty_state_shares": {"Si": 0.01, "O": 0.35, "Hf": 0.08, "Ta": 0.56, "Li": 0.0}, "threshold_shift_V": -0.529, "largest_force_left_eV_per_angstrom": 0.16, "dopants": {"Li": {"effective_coordination_number": 2.94, "oxygen_bond_angstrom": 1.94, "share_of_its_oxygens_on_Si": 0.67, "share_of_its_oxygens_on_Hf": 0.33}, "Ta": {"effective_coordination_number": 5.29, "oxygen_bond_angstrom": 1.955, "share_of_its_oxygens_on_Si": 0.45, "share_of_its_oxygens_on_Hf": 0.45}}, "Si_O_Si_bridges": 41, "oxygens_on_one_Si": 14, "O_O_bonds": 0}, "structure_from_the_learned_potentials": {"cell_angstrom": [10.5, 10.5, 29.0], "elements": "Si Si O O Si O O Si O Si Si Si O O O O Si Si O O O O Si O O O O O Si O Si O O O O O Si O Si O Si O O O O O O O O O Si O Si Si Si Si O Si O O O O O Si Si O O O O O O Si O O O O O O Hf O O O O O Hf O O Hf O Hf O O Hf O O O Hf Hf O Hf Hf O O Hf O O O O Hf Hf O Hf Hf Hf O O O O Hf O O O O O O O Hf O Hf Hf O O Hf O O O O Hf Hf Hf O Hf O O Ta O O O O Li O Li Ta O O O O O O Ta O O O O Ta Ta O Ta", "tags": "100111101110010111010010101001011010100111000111111010001110000100111010112212212112222221111121121222211212222121211112221111112122212121211122111111111111111111111111", "positions_angstrom": [[6.501, 3.249, 14.121], [10.06, 7.42, 6.242], [2.42, 7.739, 7.38], [3.939, 7.6, 9.475], [2.048, 0.686, 12.12], [0.483, 3.469, 9.35], [6.371, 6.097, 9.537], [6.4, 3.985, 6.788], [5.524, 10.042, 10.458], [1.51, 2.187, 14.792], [6.757, 2.348, 11.426], [7.18, 6.887, 5.936], [9.618, 8.591, 7.294], [5.315, 1.699, 11.839], [2.889, 2.609, 8.305], [0.811, 9.338, 9.963], [10.429, 4.622, 10.352], [7.358, 4.794, 9.519], [6.654, 5.325, 5.846], [9.589, 7.015, 13.993], [2.307, 5.9, 5.585], [6.117, 7.909, 5.205], [4.803, 6.293, 10.009], [0.992, 3.598, 6.779], [4.197, 4.757, 9.792], [8.722, 7.001, 5.376], [8.561, 9.494, 14.228], [6.251, 1.048, 8.352], [8.091, 9.01, 7.659], [5.361, 2.38, 14.876], [3.432, 8.661, 8.231], [3.445, 10.374, 12.184], [1.964, 1.83, 13.249], [0.709, 1.144, 8.226], [6.712, 3.669, 10.521], [4.889, 4.062, 7.358], [8.695, 8.158, 13.287], [2.571, 5.163, 8.059], [4.986, 8.916, 5.83], [0.9, 5.893, 10.486], [1.538, 0.142, 9.247], [1.952, 1.094, 10.528], [0.806, 8.001, 5.338], [0.138, 6.085, 7.003], [6.625, 2.439, 6.207], [2.719, 2.998, 18.019], [7.568, 1.192, 10.626], [7.193, 7.54, 13.148], [5.665, 4.41, 13.31], [9.418, 8.506, 11.846], [4.558, 5.51, 12.89], [2.778, 10.134, 8.223], [0.475, 8.87, 11.534], [1.266, 2.675, 8.114], [3.678, 4.028, 8.425], [6.469, 0.862, 6.728], [4.931, 6.437, 11.622], [5.011, 0.082, 11.921], [7.449, 2.64, 12.88], [7.447, 4.266, 7.988], [7.717, 10.283, 6.672], [4.834, 8.659, 7.436], [3.55, 8.438, 5.144], [6.779, 0.169, 9.628], [1.484, 5.181, 6.833], [7.299, 7.582, 7.422], [8.883, 5.015, 10.02], [7.802, 9.513, 9.162], [0.817, 10.187, 12.424], [5.354, 0.035, 5.803], [5.746, 9.764, 13.095], [2.321, 7.546, 5.766], [10.379, 7.917, 19.847], [3.036, 5.006, 12.557], [3.689, 4.457, 23.805], [6.134, 7.952, 23.853], [8.485, 1.002, 20.044], [6.454, 6.2, 22.041], [7.57, 0.952, 22.321], [2.593, 8.001, 20.147], [3.733, 6.196, 21.845], [5.298, 6.38, 18.213], [5.164, 7.955, 20.16], [8.987, 9.699, 21.844], [7.571, 4.451, 22.327], [8.941, 7.952, 23.802], [3.688, 0.952, 23.796], [2.322, 7.949, 22.323], [6.129, 0.947, 23.846], [1.363, 4.504, 18.591], [5.056, 0.918, 20.105], [9.843, 4.845, 16.173], [9.221, 9.642, 19.653], [6.558, 0.243, 15.987], [8.935, 0.954, 23.797], [1.42, 7.68, 12.154], [1.392, 7.976, 18.427], [10.235, 6.199, 23.43], [0.054, 2.712, 17.997], [2.322, 4.451, 22.327], [4.987, 9.697, 23.424], [6.452, 2.702, 22.039], [1.207, 9.7, 22.043], [6.333, 4.581, 18.27], [5.318, 2.724, 18.065], [6.133, 4.447, 23.856], [0.124, 6.218, 18.053], [8.981, 2.705, 21.845], [4.984, 6.198, 23.432], [2.319, 0.952, 22.325], [3.732, 2.708, 21.846], [9.22, 6.211, 19.672], [7.574, 7.949, 22.326], [4.06, 2.582, 19.728], [1.203, 6.199, 22.036], [0.351, 10.044, 18.484], [7.799, 6.19, 18.257], [9.271, 8.094, 16.324], [9.042, 2.891, 19.624], [8.939, 4.457, 23.802], [3.735, 9.697, 21.84], [1.202, 2.7, 22.035], [2.504, 1.016, 19.918], [2.574, 6.165, 18.311], [2.532, 4.422, 20.222], [9.071, 1.032, 16.296], [1.793, 0.89, 17.834], [5.403, 9.45, 18.217], [10.234, 9.699, 23.432], [3.975, 6.243, 19.768], [0.884, 7.947, 23.852], [0.878, 0.952, 23.854], [4.984, 2.7, 23.431], [5.064, 4.461, 19.871], [0.882, 4.448, 23.853], [10.35, 4.468, 19.94], [3.691, 7.95, 23.795], [4.064, 9.734, 19.773], [10.233, 2.7, 23.429], [6.58, 7.87, 18.644], [8.024, 9.388, 18.051], [4.78, 9.999, 16.462], [6.458, 9.698, 22.033], [8.981, 6.202, 21.844], [4.275, 3.013, 16.369], [1.223, 5.937, 14.355], [4.03, 8.92, 14.995], [3.762, 1.113, 16.802], [0.036, 4.277, 12.018], [2.824, 7.35, 15.094], [2.848, 9.557, 17.986], [9.468, 3.199, 13.186], [8.22, 9.878, 16.1], [1.405, 7.672, 16.334], [7.887, 7.963, 20.21], [7.739, 3.514, 15.146], [7.77, 4.402, 20.156], [8.034, 3.29, 17.851], [5.26, 4.579, 16.44], [5.663, 8.151, 14.177], [2.642, 3.26, 15.327], [10.492, 2.788, 14.73], [1.383, 1.0, 15.882], [6.468, 8.265, 15.833], [10.376, 6.697, 15.788], [1.315, 5.784, 12.485], [4.518, 6.587, 14.111], [9.228, 3.045, 16.297]]}, "structure_after_r2SCAN": {"cell_angstrom": [10.5, 10.5, 29.0], "elements": "Si Si O O Si O O Si O Si Si Si O O O O Si Si O O O O Si O O O O O Si O Si O O O O O Si O Si O Si O O O O O O O O O Si O Si Si Si Si O Si O O O O O Si Si O O O O O O Si O O O O O O Hf O O O O O Hf O O Hf O Hf O O Hf O O O Hf Hf O Hf Hf O O Hf O O O O Hf Hf O Hf Hf Hf O O O O Hf O O O O O O O Hf O Hf Hf O O Hf O O O O Hf Hf Hf O Hf O O Ta O O O O Li O Li Ta O O O O O O Ta O O O O Ta Ta O Ta", "tags": "100111101110010111010010101001011010100111000111111010001110000100111010112212212112222221111121121222211212222121211112221111112122212121211122111111111111111111111111", "positions_angstrom": [[6.54, 3.487, 14.09], [10.06, 7.42, 6.242], [2.42, 7.739, 7.38], [3.926, 7.612, 9.454], [2.026, 0.762, 12.035], [0.492, 3.5, 9.338], [6.379, 6.124, 9.461], [6.4, 3.985, 6.788], [5.448, 10.087, 10.4], [1.504, 2.568, 14.493], [6.716, 2.398, 11.398], [7.18, 6.887, 5.936], [9.618, 8.591, 7.294], [5.235, 1.804, 11.722], [2.889, 2.609, 8.305], [0.794, 9.368, 9.872], [10.465, 4.723, 10.282], [7.382, 4.841, 9.493], [6.654, 5.325, 5.846], [9.503, 7.153, 13.957], [2.307, 5.9, 5.585], [6.117, 7.909, 5.205], [4.825, 6.321, 9.957], [0.992, 3.598, 6.779], [4.21, 4.78, 9.777], [8.722, 7.001, 5.376], [8.639, 9.712, 13.899], [6.251, 1.048, 8.352], [8.091, 9.01, 7.659], [5.401, 2.621, 14.895], [3.432, 8.661, 8.231], [3.42, 10.457, 12.213], [1.913, 2.029, 13.003], [0.709, 1.144, 8.226], [6.754, 3.723, 10.502], [4.889, 4.062, 7.358], [8.689, 8.273, 13.126], [2.571, 5.163, 8.059], [4.986, 8.916, 5.83], [0.957, 5.984, 10.362], [1.551, 0.151, 9.204], [2.004, 1.109, 10.443], [0.806, 8.001, 5.338], [0.138, 6.085, 7.003], [6.625, 2.439, 6.207], [2.694, 3.739, 17.63], [7.524, 1.201, 10.644], [7.17, 7.715, 13.023], [5.703, 4.642, 13.288], [9.447, 8.486, 11.683], [4.626, 5.763, 12.86], [2.778, 10.134, 8.223], [0.483, 8.935, 11.434], [1.266, 2.675, 8.114], [3.678, 4.028, 8.425], [6.469, 0.862, 6.728], [5.02, 6.567, 11.536], [4.968, 0.184, 11.849], [7.368, 2.724, 12.857], [7.447, 4.266, 7.988], [7.717, 10.283, 6.672], [4.834, 8.659, 7.436], [3.55, 8.438, 5.144], [6.759, 0.175, 9.63], [1.484, 5.181, 6.833], [7.299, 7.582, 7.422], [8.911, 5.103, 9.955], [7.784, 9.518, 9.161], [0.791, 10.263, 12.326], [5.354, 0.035, 5.803], [5.81, 9.966, 13.002], [2.321, 7.546, 5.766], [10.295, 8.516, 19.583], [3.124, 5.208, 12.511], [3.612, 5.065, 23.446], [6.058, 8.56, 23.493], [8.335, 1.572, 19.736], [6.377, 6.808, 21.681], [7.494, 1.56, 21.961], [2.524, 8.581, 19.824], [3.656, 6.805, 21.485], [5.24, 6.898, 17.831], [5.097, 8.572, 19.677], [8.911, 10.307, 21.484], [7.495, 5.059, 21.967], [8.865, 8.56, 23.442], [3.611, 1.561, 23.436], [2.246, 8.557, 21.963], [6.053, 1.555, 23.486], [1.264, 5.142, 18.206], [4.972, 1.52, 19.759], [10.379, 5.073, 16.238], [9.105, 10.212, 19.338], [6.752, 0.503, 15.411], [8.859, 1.562, 23.438], [1.486, 7.798, 12.028], [1.314, 8.63, 18.159], [10.159, 6.808, 23.07], [0.019, 2.985, 17.847], [2.246, 5.059, 21.967], [4.911, 10.306, 23.065], [6.376, 3.31, 21.679], [1.131, 10.308, 21.683], [6.327, 5.15, 17.981], [5.318, 3.327, 17.805], [6.056, 5.055, 23.497], [0.038, 6.896, 17.758], [8.905, 3.313, 21.485], [4.908, 6.806, 23.073], [2.243, 1.56, 21.966], [3.656, 3.316, 21.487], [9.125, 6.82, 19.348], [7.497, 8.557, 21.967], [3.994, 3.207, 19.411], [1.127, 6.807, 21.676], [0.25, 10.595, 18.202], [7.771, 6.756, 17.881], [9.519, 8.636, 16.09], [8.987, 3.439, 19.335], [8.863, 5.065, 23.443], [3.659, 10.305, 21.481], [1.126, 3.308, 21.676], [2.412, 1.699, 19.597], [2.49, 6.759, 17.99], [2.456, 5.014, 19.868], [9.184, 1.461, 15.996], [1.683, 1.449, 17.617], [5.355, 10.115, 17.732], [10.158, 10.307, 23.072], [3.917, 6.828, 19.405], [0.808, 8.556, 23.493], [0.802, 1.56, 23.494], [4.908, 3.308, 23.072], [5.017, 5.072, 19.564], [0.806, 5.056, 23.493], [10.26, 5.066, 19.541], [3.615, 8.559, 23.435], [4.04, 10.321, 19.386], [10.157, 3.308, 23.07], [6.51, 8.448, 18.124], [8.006, 9.941, 17.679], [4.899, 10.859, 16.012], [6.382, 10.306, 21.673], [8.905, 6.81, 21.484], [4.169, 3.598, 16.167], [1.255, 6.23, 14.212], [4.217, 9.317, 15.004], [3.689, 1.721, 16.73], [0.068, 4.433, 11.94], [2.942, 7.83, 14.904], [2.709, 10.136, 17.764], [9.298, 3.567, 13.075], [8.424, 10.238, 15.755], [1.501, 8.121, 16.021], [7.768, 8.554, 19.81], [7.872, 3.909, 14.935], [7.697, 4.992, 19.802], [8.068, 3.839, 17.535], [5.283, 5.066, 16.072], [5.787, 8.426, 14.189], [2.681, 3.634, 14.906], [10.506, 3.207, 14.436], [1.393, 1.434, 15.626], [6.732, 8.462, 15.779], [10.52, 7.067, 15.649], [1.388, 5.916, 12.372], [4.564, 6.93, 14.004], [9.368, 3.397, 16.115]]}, "run_times": ["melt and quench of 2 cells with the learned potential PET-MAD, 64 runs (168 atoms): 2,199 to 11,601 s each on 4 vCPUs (AMD EPYC, Intel Xeon).", "r²SCAN relaxation, 127 runs (168 atoms): 124 to 690 s each on 16 vCPUs (AMD EPYC, Intel Xeon).", "HSE06 single point, 4 runs (168 atoms): 436 to 1,161 s each on 16 vCPUs (AMD EPYC, Intel Xeon)."]}